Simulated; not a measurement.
{"formula": "C10H11FeN4O3S", "space_group": "P-1", "property": "effective masses", "method": {"name": "r²SCAN+rVV10 without spin–orbit coupling or phonons, as the bare bands' conductivity masses, averaged over each edge's carriers at 300 K", "program": "The DFT code and BoltzTraP2 26.3.1"}, "notes": ["A carrier's mass is the harmonic mean over directions.", "The distance to the next band is the least at one k-point, among the states within 0.1 eV of the edge.", "The moments are held in their order, which a real crystal may have lost at 300 K. Another order, even of nearly the same energy, can halve or double a heavy mass.", "Values are capped at 50 mₑ. A heavier mass is only rough, and the interpolation's noise can make it far too light.", "Coordinates of k are in the reciprocal axes of the conventional cell.", "The remaining notes are on the crystal's structure and ground state.", "Without a U, the gap in r²SCAN+rVV10 of a compound with moments on an open d shell can be several times too narrow.", "r²SCAN+rVV10 can choose the wrong magnetic order, or give one to a crystal that really has none."], "caution": "Some of these results are doubtful; see the notes after them.", "values": {"electron_mass_mₑ": "over 50", "electron_masses_by_direction_mₑ": {"at 11° from c": 26, "at 11° from the normal to the ac plane": "over 50", "at 4° from the normal to the bc plane": "over 50"}, "electron_density_of_states_mass_mₑ": 14, "effective_density_of_conduction_states_at_300_K_per_cm3": 1.4e+21, "conduction_bottom_at": "zone-boundary point k = (0.5, 0, 0)", "distance_to_the_next_conduction_band_of_its_spin_eV": 0.27, "hole_mass_mₑ": 19, "hole_masses_by_direction_mₑ": {"at 9° from [10−1]": 9.7, "at 15° from [101]": 28, "at 10° from the normal to the ac plane": "over 50"}, "hole_density_of_states_mass_mₑ": 11, "effective_density_of_valence_states_at_300_K_per_cm3": 9.1e+20, "valence_top_at": "zone-boundary point k = (0.5, −0.5, 0)", "distance_to_the_next_valence_band_of_its_spin_eV": 0.01}, "structure": {"cell": {"a": 8.527, "b": 8.871, "c": 8.923, "alpha": 73.02, "beta": 73.62, "gamma": 86.79}, "sites": [["Fe", "2i", 0.1341, 0.1582, 0.2914], ["C", "2i", 0.0167, 0.774, 0.1478], ["C", "2i", 0.0558, 0.6753, 0.0481], ["C", "2i", 0.0963, 0.1041, 0.6655], ["C", "2i", 0.1177, 0.9028, 0.1271], ["C", "2i", 0.2012, 0.7086, 0.9238], ["C", "2i", 0.2629, 0.936, 0.0012], ["C", "2i", 0.3023, 0.8375, 0.9008], ["C", "2i", 0.3715, 0.5079, 0.3065], ["C", "2i", 0.4352, 0.7639, 0.3545], ["C", "2i", 0.4927, 0.6094, 0.3273], ["O", "2i", 0.0632, 0.6062, 0.6052], ["O", "2i", 0.3736, 0.3426, 0.024], ["O", "2i", 0.3676, 0.4336, 0.6749], ["N", "2i", -0.0004, 0.7138, 0.6453], ["N", "2i", 0.0447, 0.9765, 0.2464], ["N", "2i", 0.1154, 0.2264, 0.7213], ["N", "2i", 0.2878, 0.2441, 0.1276], ["H", "2i", 0.0257, 0.4223, 0.9319], ["H", "2i", 0.2166, 0.3015, 0.6814], ["H", "2i", 0.238, 0.6345, 0.8429], ["H", "2i", 0.2541, 0.5051, 0.3971], ["H", "2i", 0.3423, 0.035, 0.9821], ["H", "2i", 0.36, 0.7393, 0.4812], ["H", "2i", 0.3507, 0.561, 0.1867], ["H", "2i", 0.4141, 0.8612, 0.8013], ["H", "2i", 0.3559, 0.8197, 0.2783], ["H", "2i", 0.416, 0.3892, 0.3145], ["H", "2i", 0.4636, 0.1574, 0.6625], ["S", "2i", 0.2411, 0.0598, 0.5063]], "relaxed_in": "r²SCAN+rVV10", "starting_structure": "a measured one from the Crystallography Open Database"}, "ground_state": {"method": "r²SCAN+rVV10", "program": "dft", "energy_above_hull_meV_per_atom": 310, "magnetic_order": "antiferromagnetic"}, "notes_on_the_results": {"notes": ["Electrons, whose edge lies at the zone-boundary point k = (0.5, 0, 0): 25.5 mₑ at 11° from c, 56 at 11° from the normal to the ac plane and 750 at 4° from the normal to the bc plane, with a harmonic mean of 51. Their density-of-states mass, with all bands and valleys, is 14.4 mₑ. At the edge's own wavevector, the next band of its spin lies 0.33 eV higher. Among the states within 0.1 eV of the edge, that vertical distance falls to about 0.27 eV.", "The valence band comes within 0.02 eV of its top at the zone-boundary point k = (0.5, 0, 0) too.", "Holes, whose edge lies at the zone-boundary point k = (0.5, −0.5, 0): 9.68 mₑ at 9° from [10−1], 28.4 at 15° from [101] and 61 at 10° from the normal to the ac plane, with a harmonic mean of 19.3. Their band comes within 0.02 eV of that edge at the zone-boundary point k = (0.5, 0, 0), where the gap counts as direct. Their density-of-states mass, with all bands and valleys, is 11.0 mₑ. At the edge's own wavevector, the next band of its spin lies 0.10 eV lower. Among the states within 0.1 eV of the edge, that vertical distance falls to about 0.01 eV.", "The remaining notes are on the crystal's structure and ground state.", "Its volume ends 7% smaller than in the measured structure from which it began. The calculation leaves out thermal and zero-point expansion."], "on_the_method": {"known_error": "We have no test on magnets or on crystals of molecules or on bands as narrow as its electrons' and holes', whose masses depend strongly on the functional, and whose real carriers often hop as small polarons."}}, "run_times": {"this_property": ["r²SCAN+rVV10 single point with band energies, 4 runs (60 atoms, 75 k-points, spin-polarised): from 4.0 min (bands at 50 k-points) to 8.5 min (bands at 320 k-points) on 16 vCPUs (Intel Xeon), summing to 24 min.", "BoltzTraP2, band interpolation and Boltzmann transport (60 atoms, 14 bands, 165 irreducible k-points): 3 s on 4 vCPUs (Intel Xeon).", "Together these used 6.4 vCPU-hours."]}}